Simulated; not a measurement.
{"formula": "MgCoMnF6", "space_group": "P-31c", "property": "electric field gradients and quadrupole couplings", "method": {"name": "r²SCAN+U (U = 2.3 eV on Co and 1.7 eV on Mn)", "program": "dft", "known_error": "In our tests on 74 crystals, none a known magnet or with a U, 83 quadrupole couplings lay typically 10% from the measured ones, but small ones can be far off, and in four salts with nearly degenerate d orbitals Fe's Mössbauer splittings were mostly 1.6 to 3 times too large."}, "notes": ["The gradients are for atoms at rest. Vzz is the tensor's principal value of largest size. A coupling is the size of eQVzz/h, for the isotope's tabulated quadrupole moment Q (Stone, IAEA, INDC(NDS)-0833, 2021).", "The gradients are those of the magnetic state, whose order, uneven filling of the orbitals or slight distortion can give a site a gradient or an asymmetry that the structure's symmetry forbids. Where it makes a site's atoms differ, the largest is given. An NQR line leaves out the hyperfine field of that order, which would split it.", "The remaining notes are on the crystal's structure and ground state.", "In our tests on five chlorides and bromides, the gap in r²SCAN with a U was up to 1.5 eV too narrow. We have tested no fluoride, whose gap may be several eV too narrow.", "r²SCAN+U can choose the wrong magnetic order, or give one to a crystal that really has none."], "caution": "The crystal's structure or ground state is in some doubt; see the notes after the results.", "structure": {"cell": {"a": 5.193, "c": 9.076}, "sites": [["Mg", "2c", "1/3", "2/3", 0.25], ["Co", "2d", "2/3", "1/3", 0.25], ["Mn", "2b", 0, 0, 0], ["F", "12i", 0.0088, 0.3459, 0.1331]], "relaxed_in": "r²SCAN+U (U = 2.3 eV on Co and 1.7 eV on Mn)", "starting_structure": "a calculated one from the Alexandria database"}, "values": {"sites": {"Mg": {"Vzz_1e21_V_per_m2": 0.48, "asymmetry": 0.0, "isotope": "25Mg", "quadrupole_coupling_size_MHz": 2.29, "highest_NQR_line_MHz": 0.688}, "Co": {"Vzz_1e21_V_per_m2": 9.74, "asymmetry": 0.0, "Vzz_axis": "along c", "isotope": "59Co", "quadrupole_coupling_size_MHz": 98.9, "highest_NQR_line_MHz": 21.2}, "Mn": {"Vzz_1e21_V_per_m2": 0.33, "asymmetry": 0.0, "isotope": "55Mn", "quadrupole_coupling_size_MHz": 2.6, "highest_NQR_line_MHz": 0.779}, "F": {"Vzz_1e21_V_per_m2": -6.25, "asymmetry": 0.75}}}, "ground_state": {"method": "r²SCAN+U", "program": "dft", "energy_above_hull_meV_per_atom": 19, "magnetic_order": "ferrimagnetic"}, "notes_on_the_results": {"notes": ["By Löwdin's projections, Co's d orbitals hold 7.20 electrons, and dxy + dx²−y² − (dxz + dyz)/2 − dz² is +0.31, with z along the axis of Vzz. These counts move charge from anions to cations, so they compare only between sites with like neighbours, and to about 0.03 electron. A positive imbalance makes Vzz more positive, but uneven p orbitals, which aren't counted, often outweigh it.", "The remaining notes are on the crystal's structure and ground state.", "The electrons with a U may settle in several states, and this is the lowest that a search found in this cell."]}, "run_times": {"this_property": ["r²SCAN+U single point with electric field gradients (18 atoms, 196 k-points, spin-polarised): 11 s on 16 vCPUs (AMD EPYC).", "r²SCAN+U single point (18 atoms, 196 k-points, spin-polarised): 20 s on 16 vCPUs (AMD EPYC).", "Together these used 8.3 vCPU-minutes."]}}